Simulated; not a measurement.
{"film": "fluorosilicate glass (SiOF) with 7% F", "guest": "Al", "charge": "+1", "method": "Plane-wave PAW DFT in our DFT code, at Γ, in fixed periodic cells with one added atom of the guest. Many starts were proposed by a learned potential, and r²SCAN found every structure here, with a cutoff of 330 eV, coarse grids and a held total spin. Energies are single points at those structures, with a free spin and the program's search for lower electronic states, in r²SCAN, r²SCAN+rVV10 and PBEsol at 570 eV, and in HSE06 and DD-PBE0 at 510 eV. (The cutoffs are smooth, and the program's warnings quote their upper ends, 10% higher.) Another method may prefer another site, spin or path than r²SCAN's. DD-PBE0 is PBE0 with 1/ε∞ of exact exchange, here 0.48. A full shell with a wide gap was tested for a magnetic state only in r²SCAN. There is no spin–orbit coupling, and no thermal or zero-point term. A cell's highest filled and lowest empty Kohn–Sham levels are given where they lie at the guest, shifted for its images, which can put them outside the gap.", "cells": "The film is modelled by 5 periodic cells, with no surface, which were chosen from 12 for a low energy and a wide gap. Each was built from chosen groups, with no dangling bond, by Wooten, Winer and Weaire's bond switching on our own rough springs, at a chosen 2.1 g/cm³, so its chemistry is assumed, and a deposited film has more defects. The learned potential PET-MAD-S 1.6 then relaxed each, with or without a brief anneal, and kept whichever of 50 or more local disturbances lowered it, and r²SCAN+rVV10 relaxed it to zero stress. This record uses 3 of them.", "check_against_measurements": "This film and charge haven't been checked. In the method's main check, which it missed, singly charged ions' barriers in SiO₂ and As₂Se₃ were about a quarter too low. Six looser comparisons were from 56% too low to 31% too high, and four disputed or doubtful measurements were missed by factors of 2 to 9.", "known_errors": "Cells' barriers scatter by a median 21% of their mean. A missed chain leaves a barrier too high, and a missed site too low. Searched twice as hard from another seed, 11 barriers under 2.8 eV moved by a mean of 7% (37% at worst). Higher ones are usually too high: 11 moved by a mean of 12% (39% at worst), mostly downwards. The RPA, at r²SCAN's structures, differed from 113 full shells' barriers by a mean of 4%, and VASP's r²SCAN from 14 barriers by 1%. In cells four times as large, 9 barriers at charge +1 moved by a mean of 1.4%, and 3 other saddles weren't found again. Real films have rarer and deeper traps, and other defects, than a few small cells do.", "film_alone": {"atoms_in_a_cell": {"Si": 36, "F": 8, "O": 68}, "density_g_per_cm3": 2.2, "r²SCAN_permittivity_at_Γ_as_a_median_of_three_cells": {"static": 3.58, "optical": 2.07}, "gap_at_Γ_eV": {"r²SCAN": 6.57, "r²SCAN+rVV10": 6.45, "PBEsol": 5.86, "HSE06": 7.68, "DD-PBE0": 10.86}}, "definitions": "A cell's barrier is the highest top on the lowest chain of hops found that takes the guest from its lowest site to a site at least 10 Å away, and counts from the lowest site. The search, in r²SCAN, pulled the guest from the low sites in many directions, ran elastic bands between some of them, converged the saddles that mattered, and relaxed to both sides of each. The other methods were run only at the first site and r²SCAN's one or two highest tops, so they can miss their own highest. It's that atom's own barrier, with no field and no other defect. The charge is the whole cell's, and the barrier has no correction for its images. The film's strain energy is that of its atoms as they stand, with the guest taken away, over the untouched film. Its lasting change compares the last site with the first, each emptied and relaxed. Two of the film's atoms count as bonded up to 0.33 Å over their covalent radii's sum, unless both are Si, Ge, B or P and they share two or more N, O or C neighbours. A bond is listed as broken or made only if their distance also changes by over 0.5 Å, and a metal's contacts with metals, Si or Ge aren't listed.", "this_charge's_mean_energy_over_the_stablest_at_mid-gap_eV": {"r²SCAN": 0.0, "HSE06": 0.0}, "mean_barrier_eV": {"r²SCAN": 2.53, "r²SCAN+rVV10": 2.52, "PBEsol": 2.32, "HSE06": 2.57, "DD-PBE0": 2.72}, "methods_spread_percent_of_r²SCAN's": 16, "methods_agree_on_the_cells'_order": false, "rates": {"about": "log₁₀ of the rate a second of such a move, from each method's mean barrier, with an assumed prefactor of 10¹³ a second, no field, and the film and the charge unchanged. An error of 0.2 eV is 1.5 powers of ten at 400 °C.", "100 °C": {"r²SCAN": -21.2, "r²SCAN+rVV10": -21.0, "PBEsol": -18.3, "HSE06": -21.7, "DD-PBE0": -23.7, "r²SCAN's_slowest_and_fastest_cells": [-23.6, -19.1]}, "400 °C": {"r²SCAN": -5.9, "r²SCAN+rVV10": -5.9, "PBEsol": -4.4, "HSE06": -6.2, "DD-PBE0": -7.4, "r²SCAN's_slowest_and_fastest_cells": [-7.3, -4.8]}}, "by_cell": {"cell 1": {"search": "6 paths that a learned potential proposed, 186 pulls and 25 bands met 86 sites and 14 converged saddles, in 7,219 force calls, of which the last 3,759 gained little or nothing.", "barrier_eV": {"r²SCAN": 2.71, "r²SCAN+rVV10": 2.7, "PBEsol": 2.61, "HSE06": 2.75, "DD-PBE0": 2.69, "RPA on r²SCAN's orbitals, at Γ only, with a screening cutoff of 400 eV": 2.79}, "r²SCAN": {"lowest_site": {"film's_bonds_changed": {"broken": {"Si–O": 2}}, "neighbours_Å": "O 1.67, O 1.68, O 1.89, O 1.92", "guest's_Bader_charge_e": 2.6, "cell's_moment_μB": 0, "lowest_empty_level": {"over_the_film's_valence_edge_eV": 3.58, "share_on_the_guest": 0.0}, "film's_strain_energy_eV": 11.4, "atoms_within_3.6_Å_of_the_guest_xyz": "O -1.24 -1.05 -0.36; O 0.47 0.79 1.40; O 1.64 -0.60 -0.72; O 0.37 1.28 -1.39; Si 1.93 0.67 -1.88; F -1.79 2.09 -0.52; Si -0.61 2.66 -1.41; Si 1.49 1.73 2.19; Si 2.58 -1.92 -0.18; Si -2.45 -1.96 -0.90; O 1.62 -2.78 0.77; F -2.76 -0.16 1.92"}, "highest_top": {"distance_from_the_lowest_site_Å": 1.1, "film's_bonds_changed_since_then": {"broken": {"Si–O": 1}, "made": {"Si–O": 1}}, "neighbours_Å": "O 1.65, O 1.65, O 2.25, Si 2.33", "guest's_Bader_charge_e": 2.52, "cell's_moment_μB": 0, "lowest_empty_level": {"over_the_film's_valence_edge_eV": 3.16, "share_on_the_guest": 0.09}, "film's_strain_energy_eV": 11.46, "atoms_within_3.6_Å_of_the_guest_xyz": "O 1.51 -0.52 0.40; O -1.54 -0.60 -0.08; O 0.70 2.09 0.45; Si 0.58 1.92 -1.19; Si -2.75 -1.11 -1.01; Si 2.78 -1.46 0.11"}, "hops": [{"top_eV": 2.71, "neighbours_at_the_top_Å": "O 1.65, O 1.65, O 2.25, Si 2.33", "next_site_eV": 1.16, "neighbours_there_Å": "O 1.67, O 1.68, Si 2.37", "guest_moves_Å": 1.1, "film's_largest_move_Å": 2.8, "lesser_sites_passed": 1}, {"top_eV": 1.98, "neighbours_at_the_top_Å": "O 1.67, O 1.68, Si 2.37", "next_site_eV": 1.64, "neighbours_there_Å": "O 1.68, O 1.70, O 1.92, Si 2.40", "guest_moves_Å": 1.3, "film's_largest_move_Å": 1.2}, {"top_eV": 2.38, "neighbours_at_the_top_Å": "O 1.69, O 1.78, O 1.85, Si 2.27", "next_site_eV": 1.07, "neighbours_there_Å": "O 1.68, O 1.83, Si 2.38", "guest_moves_Å": 1.3, "film's_largest_move_Å": 1.8}, {"top_eV": 1.91, "neighbours_at_the_top_Å": "O 1.78, O 1.89", "next_site_eV": 0.14, "neighbours_there_Å": "O 2.06", "guest_moves_Å": 2.0, "film's_largest_move_Å": 1.4}, {"top_eV": 0.7, "neighbours_at_the_top_Å": "O 2.17", "next_site_eV": 0.28, "neighbours_there_Å": "O 2.07, F 2.15", "guest_moves_Å": 6.0, "film's_largest_move_Å": 0.3, "lesser_sites_passed": 1}, {"top_eV": 1.14, "neighbours_at_the_top_Å": "O 2.10, O 2.18", "next_site_eV": 0.52, "neighbours_there_Å": "F 2.18, O 2.21", "guest_moves_Å": 3.4, "film's_largest_move_Å": 0.5}], "film's_bonds_changed_at_the_end": {"made": {"Si–O": 2}}, "lasting_change_in_the_film_eV": 0.0}}, "cell 2": {"search": "6 paths that a learned potential proposed, 278 pulls (51 of them drawing together atoms of the film that had lost a bond) and 10 bands met 117 sites and 32 converged saddles, in 10,587 force calls, of which the last 4,042 gained little or nothing.", "barrier_eV": {"r²SCAN": 2.49, "r²SCAN+rVV10": 2.49, "PBEsol": 2.34, "HSE06": 2.61, "DD-PBE0": 2.87}, "r²SCAN": {"lowest_site": {"film's_bonds_changed": {"broken": {"Si–O": 1}}, "neighbours_Å": "O 1.69, O 1.86, O 1.91, O 1.98, O 1.98, F 2.12", "guest's_Bader_charge_e": 2.61, "cell's_moment_μB": 0, "highest_filled_level": {"over_the_film's_valence_edge_eV": 0.43, "share_on_the_guest": 0.01}, "film's_strain_energy_eV": 10.34, "atoms_within_3.6_Å_of_the_guest_xyz": "O -0.23 -1.17 -1.21; O 1.26 -0.66 1.20; O 1.56 0.98 -0.48; O -1.30 1.36 -0.62; O 0.11 1.44 1.35; F -1.55 -0.74 1.24; Si 1.87 1.07 1.32; Si -1.09 2.36 0.72; Si -0.73 -1.21 -2.73; Si 1.17 -2.02 2.11; Si -2.40 1.03 -1.86; Si 2.34 1.52 -1.82; O 0.31 -3.10 1.26; O -1.64 0.13 -2.94"}, "highest_top": {"distance_from_the_lowest_site_Å": 4.3, "film's_bonds_changed_since_then": {"broken": {"Si–O": 1}, "made": {"Si–O": 1}}, "neighbours_Å": "O 1.71, O 1.91, F 1.95, F 2.00, Si 2.29", "guest's_Bader_charge_e": 2.53, "cell's_moment_μB": 0, "highest_filled_level": {"over_the_film's_valence_edge_eV": 1.03, "share_on_the_guest": 0.16}, "film's_strain_energy_eV": 8.83, "atoms_within_3.6_Å_of_the_guest_xyz": "O 0.86 -1.17 0.89; O -1.41 0.89 -0.92; F 1.34 -0.11 -1.42; F 0.30 1.27 1.51; Si -2.23 -0.44 0.25; Si 0.03 -2.20 1.82; O 2.57 1.49 0.76; Si 1.84 1.41 2.17; O -3.14 0.36 1.33; O -1.42 -1.85 2.52; Si -2.15 1.91 -2.00; Si 1.89 -0.63 -2.93; O -3.17 -1.49 -0.53"}, "hops": [{"top_eV": 2.18, "neighbours_at_the_top_Å": "O 1.66, O 1.77, O 1.78, F 1.90", "next_site_eV": 1.02, "neighbours_there_Å": "O 1.66, O 1.70, O 1.75, F 1.88", "guest_moves_Å": 1.9, "film's_largest_move_Å": 1.3, "lesser_sites_passed": 2}, {"top_eV": 2.38, "neighbours_at_the_top_Å": "O 1.77, O 1.77, O 1.82, O 1.89, F 1.93", "next_site_eV": 0.21, "neighbours_there_Å": "O 1.70, O 1.70, O 1.84, O 1.93, F 2.10", "guest_moves_Å": 2.2, "film's_largest_move_Å": 1.9, "lesser_sites_passed": 1}, {"top_eV": 2.0, "neighbours_at_the_top_Å": "O 1.66, O 1.71, F 1.79, F 2.31", "next_site_eV": 0.37, "neighbours_there_Å": "O 1.67, O 1.75, O 1.76, F 1.85", "guest_moves_Å": 1.7, "film's_largest_move_Å": 2.1, "lesser_sites_passed": 4}, {"top_eV": 2.41, "neighbours_at_the_top_Å": "O 1.68, O 1.68, F 1.87, O 2.41, Si 2.53", "next_site_eV": 1.2, "neighbours_there_Å": "O 1.69, O 1.72, F 1.90, Si 2.38", "guest_moves_Å": 1.4, "film's_largest_move_Å": 2.3, "lesser_sites_passed": 1}, {"top_eV": 2.49, "neighbours_at_the_top_Å": "O 1.71, O 1.91, F 1.95, F 2.00, Si 2.29", "next_site_eV": 1.34, "neighbours_there_Å": "O 1.67, F 1.90, O 2.02, Si 2.50", "guest_moves_Å": 1.1, "film's_largest_move_Å": 1.9}, {"top_eV": 1.98, "neighbours_at_the_top_Å": "O 1.79, F 1.98, O 2.01", "next_site_eV": 0.54, "neighbours_there_Å": "O 2.21, O 2.27", "guest_moves_Å": 12.8, "film's_largest_move_Å": 1.7, "lesser_sites_passed": 4}], "film's_bonds_changed_at_the_end": {"made": {"Si–O": 1}}, "lasting_change_in_the_film_eV": 0.0}}, "cell 3": {"search": "3 paths that a learned potential proposed, 178 pulls and 17 bands met 95 sites and 10 converged saddles, in 7,100 force calls, of which the last 3,701 gained little or nothing.", "barrier_eV": {"r²SCAN": 2.38, "r²SCAN+rVV10": 2.37, "PBEsol": 2.03, "HSE06": 2.35, "DD-PBE0": 2.6}, "r²SCAN": {"lowest_site": {"film's_bonds_changed": {"broken": {"Si–F": 1}}, "neighbours_Å": "F 1.65, O 1.99, O 2.01, O 2.30, Si 2.48", "guest's_Bader_charge_e": 2.41, "cell's_moment_μB": 0, "highest_filled_level": {"over_the_film's_valence_edge_eV": 0.06, "share_on_the_guest": 0.26}, "lowest_empty_level": {"over_the_film's_valence_edge_eV": 5.41, "share_on_the_guest": 0.22}, "film's_strain_energy_eV": 7.78, "atoms_within_3.6_Å_of_the_guest_xyz": "F -0.36 1.34 0.90; O 0.27 -1.28 1.50; O -1.89 -0.61 -0.29; O 2.24 -0.25 0.47; Si 0.42 -0.28 -2.43; Si 1.92 -1.52 1.46; Si -2.40 -0.27 -1.90; O -1.15 -0.53 -2.86; Si -0.80 -1.56 2.80; Si -3.06 -0.93 0.89; O 1.28 -1.63 -2.72; O -2.25 -1.57 2.11; O -2.85 1.26 -1.78"}, "highest_top": {"distance_from_the_lowest_site_Å": 1.1, "film's_bonds_changed_since_then": {"made": {"Si–F": 1}}, "neighbours_Å": "O 1.93, F 1.96, O 1.98", "guest's_Bader_charge_e": 1.47, "cell's_moment_μB": 0, "highest_filled_level": {"over_the_film's_valence_edge_eV": 1.79, "share_on_the_guest": 0.48}, "film's_strain_energy_eV": 2.92, "atoms_within_3.6_Å_of_the_guest_xyz": "O -1.87 0.50 0.02; F 0.44 1.74 -0.79; O 0.47 -0.08 1.93; Si 0.51 0.74 -2.33; Si 2.13 -0.39 1.88; O -1.11 0.64 -2.57; O 2.67 0.72 0.85; Si -2.36 0.87 -1.60; O 2.25 -1.83 1.21; O -2.06 -0.54 2.36; Si -3.00 0.07 1.22; Si -0.65 -0.49 3.14; O 1.45 -0.45 -2.92"}, "hops": [{"top_eV": 2.38, "neighbours_at_the_top_Å": "O 1.93, F 1.96, O 1.98", "next_site_eV": 0.63, "neighbours_there_Å": "O 2.06, O 2.16", "guest_moves_Å": 4.8, "film's_largest_move_Å": 2.5}, {"top_eV": 0.89, "neighbours_at_the_top_Å": "O 2.09", "next_site_eV": 0.63, "neighbours_there_Å": "O 2.11, O 2.17", "guest_moves_Å": 5.3, "film's_largest_move_Å": 0.2, "lesser_sites_passed": 1}, {"top_eV": 1.09, "neighbours_at_the_top_Å": "F 2.00, O 2.46", "next_site_eV": 0.68, "neighbours_there_Å": "O 2.08, O 2.20", "guest_moves_Å": 5.6, "film's_largest_move_Å": 0.2, "lesser_sites_passed": 1}], "film's_bonds_changed_at_the_end": {"made": {"Si–F": 1}}, "lasting_change_in_the_film_eV": 0.0}}}, "run_times": ["further relaxations at one charge, in r²SCAN at the searches' cutoff, in our DFT code, 3 runs (113 atoms): 1,357 to 1,789 s each on 8 vCPUs (AMD EPYC, Intel Xeon).", "a stretch of the search for hops, in r²SCAN at the searches' cutoff, in our DFT code, 13 runs (113 atoms): 1,034 to 8,031 s each on 8 vCPUs (AMD EPYC, Intel Xeon).", "searches for saddles and their ends with a learned potential, and not DFT, 6 runs (113 atoms): 319 to 682 s each on one shared H100.", "saddles from proposed paths, in r²SCAN at the searches' cutoff, in our DFT code, 3 runs (113 atoms): 1,305 to 3,908 s each on 8 vCPUs (AMD EPYC).", "bands that could complete a lower chain, in r²SCAN at the searches' cutoff, in our DFT code, 3 runs (113 atoms): 44 to 54 s each on one H100.", "single points in r²SCAN, with the search for lower states, in our DFT code, 9 runs (112 to 113 atoms): 51 to 575 s each on 8 vCPUs (AMD EPYC).", "single points in r²SCAN, then r²SCAN+rVV10, then PBEsol, with the search for lower states, in our DFT code, 7 runs (113 atoms): 87 to 148 s each on 8 vCPUs (AMD EPYC).", "single points in HSE06, then DD-PBE0, with the search for lower states, in our DFT code, 7 runs (113 atoms): 14 to 23 s each on one H200.", "relaxations of the film with the guest taken out, in r²SCAN at the searches' cutoff, in our DFT code, 3 runs (112 atoms): 397 to 467 s each on 4 vCPUs (AMD EPYC).", "single point with r²SCAN, then the RPA, in our DFT code, 2 runs (113 atoms): 49 to 50 s each on one H200."]}